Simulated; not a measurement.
{"formula": "SrBiMnFeO6", "space_group": "R3", "property": "surface energy and band edges", "of": {"face": "(1 1 -2 0)", "terminations": ["O, with O at 0.18 Å and O at 1.11 Å beneath it as cut", "2 O, with O at 0.90 Å beneath it as cut"]}, "method": {"name": "r²SCAN+U (U = 1.7 eV on Mn and 2.5 eV on Fe) on a slab, with HSE06 for the band edges that are marked so", "program": "dft", "known_error": "Magnets with a gap are untested, and on ten faces of other crystals ionisation energies were on average 0.8 eV too low in r²SCAN and 0.4 eV off in HSE06, and up to 1.7 and 1.1 too low. No slab in those tests had a U."}, "notes": ["The slab was started in the crystal's magnetic order, and no other was tried at the face.", "The band edges are the crystal's own, and leave out the face's states in the gap, which either side may hold.", "The moments are sizes, for each element's outermost atoms, however deep those lie. Each is within a sphere whose radius is about 0.4 of its atom's shortest bond, so a change in that bond at the face changes the value by that alone.", "The cut parts a slightly buckled plane of atoms, and a face that ends in the whole plane can have very different values.", "The cut breaks 14.1 Sr–O (2.52 to 3.00 Å), 4.7 Bi–O (2.34 to 2.47 Å), 4.7 Fe–O (1.99 to 2.03 Å) and 4.7 Mn–O (1.89 to 1.95 Å) bonds per nm², for the two new faces together.", "The slab's two sides differ, so its energy and stress are their means, and any pair of numbers is in the order of the terminations.", "With a U, the d or f electrons at a face may have several states, and no other was sought.", "The slab is bare and stoichiometric. A learned potential (PET-OMat) chose its cut and starting positions, from which r²SCAN+U relaxed it, with its middle held. A reconstruction may have been missed.", "The remaining notes are on the crystal's structure and ground state.", "In our tests on oxides, the gap in r²SCAN with a U missed measured ones by 0.5 eV on average, and was about as often too wide as too narrow.", "r²SCAN+U can choose the wrong magnetic order, or give one to a crystal that really has none."], "caution": "Some of these results are doubtful; see the notes after them.", "values": {"mean_surface_energy_J_per_m2": 1.28, "ionisation_energy_eV": [6.38, 6.41], "electron_affinity_eV": [4.86, 4.89], "ionisation_energy_hse06_eV": [6.96, 7.02], "electron_affinity_hse06_eV": [4.52, 4.57], "filled_surface_states_above_valence_top_eV": 0.53, "empty_surface_states_below_conduction_bottom_eV": 0.14, "mean_tensile_surface_stress_averaged_over_directions_N_per_m": 0.9, "outer_atoms_move_out_from_slab_middle_A": [{"O": -0.33}, {"O": -0.26}], "moment_within_spheres_of_topmost_atoms_μB": [{"Mn": 2.63, "Fe": 3.7}, {"Mn": 2.6, "Fe": 3.68}], "their_moment_within_spheres_in_the_crystal_μB": [{"Mn": 2.77, "Fe": 3.93}, {"Mn": 2.77, "Fe": 3.93}]}, "structure": {"cell": {"a": 5.507, "c": 13.349}, "sites": [["Sr", "3a", 0, 0, 0], ["Bi", "3a", 0, 0, 0.4788], ["Mn", "3a", 0, 0, 0.2518], ["Fe", "3a", 0, 0, 0.7533], ["O", "9b", 0.0214, 0.554, 1.0109], ["O", "9b", 0.1139, 0.3425, 0.8399]], "relaxed_in": "r²SCAN+U (U = 1.7 eV on Mn and 2.5 eV on Fe)", "starting_structure": "a calculated one from the Materials Project", "slab": {"atoms": 60, "thickness_A": 16.5, "surface_cell": {"a": 5.47, "b": 7.76, "gamma": 90.6}}}, "ground_state": {"method": "r²SCAN+U", "program": "dft", "energy_above_hull_meV_per_atom": 8, "magnetic_order": "ferromagnetic"}, "notes_on_the_results": {"notes": ["The values leave out spin–orbit coupling, which takes the crystal's gap from 1.52 to 1.50 eV, and can move both band edges.", "Another cut of this face, which the learned potential puts about as low or lower, wasn't calculated to the end or failed a check."]}, "run_times": {"this_property": ["The learned potential PET-OMat, first guess at the structure, which DFT may not use (10 atoms): 11 s on 4 vCPUs (AMD EPYC).", "The learned potential PET-OMat, screening and relaxations of candidate slabs, 5 runs (at most 96 atoms): from 54 s (1 face) to 5.5 min (13 faces) on 16 vCPUs (AMD EPYC), summing to 12 min.", "r²SCAN+U single point, 33 runs (spin-polarised): from 16 s (20 atoms, 54 k-points) to 25 min (120 atoms, 35 k-points, cell with vacuum) on 16 vCPUs (AMD EPYC), summing to 2.5 h.", "r²SCAN+U single point, 7 runs (10 atoms, spin-polarised): from 24 s (96 k-points) to 85 s (312 k-points) on 4 vCPUs, summing to 5.0 min.", "r²SCAN+U relaxation in a fixed cell, 10 runs (spin-polarised, cell with vacuum): from 65 s (40 atoms, 9 k-points, 6 steps) to 13 min (80 atoms, 28 k-points, 7 steps) on 16 vCPUs (AMD EPYC), summing to 52 min.", "r²SCAN+U relaxation in a fixed cell (120 atoms, 20 k-points, spin-polarised, cell with vacuum, 10 steps): 12 min on 32 vCPUs (AMD EPYC).", "r²SCAN+U single point with band energies, 3 runs (spin-polarised, cell with vacuum): from 4.2 min (60 atoms, 24 k-points, bands at 29 k-points) to 24 min (120 atoms, 35 k-points, bands at 17 k-points) on 16 vCPUs (AMD EPYC), summing to 37 min.", "r²SCAN+U single point with band energies (10 atoms, 4×4×4 k-mesh, bands at 1 k-point, spin-polarised): 10 s on 4 vCPUs (AMD EPYC).", "HSE06 single point (10 atoms, 4×4×4 k-mesh, spin-polarised): 26 s on 16 vCPUs (Intel Xeon).", "HSE06 single point, 4 runs (spin-polarised, cell with vacuum): from 3.6 min (40 atoms, 9 k-points) to 16 min (80 atoms, 6 k-points) on 16 vCPUs (AMD EPYC), summing to 33 min.", "Together these used 83 vCPU-hours.", "These runs were for 9 cuts of its faces together."]}}